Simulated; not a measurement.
{"step": "Al(Cp)* → Al* + (Cp)*", "abbreviations": {"Cp": "cyclopentadienyl, C5H5"}, "face": "NiAl(110)", "about": "Part of a network of reactions for the thermal atomic layer deposition of NiAl on itself. The slab was cut from the crystal at rev-vdW-DF2's lattice (a = 2.881 Å), and is 6.2 Å thick, with its lowest 50% of atoms held and Al and Ni outermost. In rev-vdW-DF2 it had the lowest surface energy of 8 endings of 5 low-index faces that aren't polar, each in its smallest cell, at chemical potentials midway between those of the film's equilibria with its two neighbouring solids. In rev-vdW-DF2's tests of this slab with Cl, CO and an adatom, a finer k-mesh than the energies' moved an energy of adsorption by up to 0.02 eV (1.2%), a wider cell (where the site was the same) by 0.01 eV (1.1%), and more held layers by 0.04 eV (2.9%), where the percentages are of those energies' mean size.", "method": "Plane-wave PAW DFT in our DFT code. rev-vdW-DF2 made the structures and vibrations, from starts that learned potentials proposed, and r²SCAN+rVV10, optB88-vdW and RPBE are single points on those structures. optB88-vdW is close kin to rev-vdW-DF2, so their agreement shows little, and RPBE has no dispersion, so it binds large fragments too weakly. A star marks what is adsorbed. Each fragment is alone in its cell on a clean face, where a film that grows is crowded and rough. Energies are electronic, with no zero-point energy unless they say so. The slab is Al32Ni32, with its lowest 32 atoms held, in a cell of 0.94 nm² by 22.5 Å, with a dipole correction. Its k-mesh is 2×2 shifted for structures and 3×3 for energies, which are extrapolated from a Gaussian smearing of 0.2 eV. Each energy had a search for lower electronic states. rev-vdW-DF2's also tested for a magnet, and the other methods have spin only where it found one. Wavenumbers are with the slab held still, so by the reduced mass the stretch of a bond to one of its atoms is too low, by up to about half where that atom is much the lighter. Reactants and products are each at their lowest found, and apart, from runs that aren't among those timed here. Free molecules and solids were relaxed in rev-vdW-DF2 too, in cells and meshes of their own, and each method has one cutoff for them and the slab. Atoms count as bonded within 1.22 times the sum of their covalent radii plus 0.1 Å, and hollows of different stacking aren't told apart.", "search": "The learned potential PET-MAD began 32 scans, and refined the lowest, which it also tried at 24 other places. Another learned potential climbed from 32 copies of the lowest tops. DFT tried 4 of the lowest paths, and a lower one may exist. Moves between sites and conformers are taken to be faster than the step. One calculator jumped between all these structures, which is the likely cause of any warning on its trajectory's energy.", "known_errors": ["Against 15 barriers of small molecules on Ru, Rh, Ir and NiAl, derived from measurements (three are those of functionals that match molecular beams, one of them RPBE), the mean absolute error was 0.41 eV (46% of the mean size) in rev-vdW-DF2, 0.50 (55%) in r²SCAN+rVV10, 0.35 (39%) in optB88-vdW and 0.16 (18%) in RPBE. On average rev-vdW-DF2 put the 7 from the gas 0.56 eV (77%) too low, the 5 splittings on the surface 0.29 eV (31%) too low and the 3 recombinations 0.28 eV (22%) too high. In rev-vdW-DF2, 29 differences between them of over 0.2 eV (0.87 on average) were 58% off, and 86% had the right sign. So rev-vdW-DF2 missed our pass mark (0.2 eV and 25%, with differences under 50% off and 85% right in sign). RPBE met it. Trends between faces are barely tested. No measured case had a halogen, a precursor or a large ligand, or was on Mo or a silicide.", "In all 26 whole reactions that were checked against tabulated enthalpies (of metal halides, carbonyls and RuO₄), all four methods put the way from the gaseous precursor to the film too far uphill, by a mean 1.6 to 1.9 eV a molecule (47% to 57% of the mean size). Their spread doesn't show this error, and how it's shared among the steps is unknown.", "A random 162 steps were searched again on PET-MAD alone, about three times as hard and from another seed. In rev-vdW-DF2 its top was over 0.1 eV lower (about 14% of a typical barrier) in 24, and that much higher in 11. Only 10 of the lower ones were converged saddles that lead to the products, and those were at most 0.5 eV lower.", "As a test of the program alone, VASP made r²SCAN+rVV10 single points on the same structures for 1099 steps of smaller fragments without spin. Its barriers differed from our DFT code's by a mean 0.004 eV (0.6% of their mean size), and by at most 0.03."], "outcome": "The top is a saddle that was converged on DFT's forces, with a negative curvature along its mode. DFT relaxations from its two sides gave the structures before and after it. Those could stop at 0.05 eV/Å, so either may be a shelf and no true minimum.", "top_above_the_reactants_eV": {"rev-vdW-DF2": 1.65, "r²SCAN+rVV10": 1.89, "optB88-vdW": 1.68, "RPBE": 2.25, "range": "0.60 eV, 32% of their mean size (0.24 eV without RPBE)"}, "top_above_the_free_molecule_eV": {"rev-vdW-DF2": -0.7, "r²SCAN+rVV10": -0.98, "optB88-vdW": -0.61, "RPBE": 0.54, "range": "1.52 eV, 215% of their mean size (0.37 eV without RPBE)", "signs": "differ, but only by RPBE's"}, "reaction_energy_eV": {"rev-vdW-DF2": 1.19, "r²SCAN+rVV10": 1.3, "optB88-vdW": 1.3, "RPBE": 1.91, "range": "0.72 eV, 51% of their mean size (0.11 eV without RPBE)", "signs": "agree"}, "rates": {"about": "By transition-state theory, at kT/h over the highest in free energy of the top and the two sides, with no tunnelling, diffusion or count of equivalent paths. Where two fragments meet, a constant is per site, and is to be multiplied by both coverages. The adsorbate's atoms vibrate harmonically on a rigid slab, with imaginary modes and those under 50 cm⁻¹ raised to that, which understates the entropy of what is loosely bound.", "°C": [200, 300, 400], "forward": {"rev-vdW-DF2_zero_point_change_to_the_top_eV": -0.09, "rev-vdW-DF2_prefactor_over_the_top_at_300_°C_per_s": "1.5e+12", "log10_rate_constant_per_s": {"rev-vdW-DF2": [-4.5, -1.5, 0.6], "r²SCAN+rVV10": [-7.0, -3.6, -1.2], "optB88-vdW": [-4.8, -1.8, 0.3], "RPBE": [-10.9, -6.8, -4.0], "range": [6.4, 5.3, 4.6], "range_without_RPBE": [2.5, 2.1, 1.8]}}, "backward": {"rev-vdW-DF2_zero_point_change_to_the_top_eV": -0.01, "rev-vdW-DF2_prefactor_over_the_top_at_300_°C_per_s": "1.4e+13", "log10_rate_constant_per_s": {"rev-vdW-DF2": [8.4, 9.2, 9.8], "r²SCAN+rVV10": [7.0, 8.1, 8.9], "optB88-vdW": [9.2, 9.9, 10.4], "RPBE": [9.7, 10.3, 10.8], "range": [2.7, 2.2, 1.9], "range_without_RPBE": [2.2, 1.8, 1.5]}}, "from_the_gas": {"about": "Of an ideal gas that is trapped at every collision, and then either leaves or takes this step, on 15 sites a nm².", "collisions_per_site_and_s_at_10_Pa": [8400.0, 7600.0, 7100.0], "log10_chance_per_collision": {"rev-vdW-DF2": [0.0, 0.0, 0.0], "r²SCAN+rVV10": [0.0, 0.0, 0.0], "optB88-vdW": [0.0, 0.0, -0.1], "RPBE": [-9.8, -8.7, -7.9], "range": [9.8, 8.7, 7.9], "range_without_RPBE": [0.0, 0.0, 0.1]}}}, "in_rev-vdW-DF2": {"apart": {"Al(Cp)*": "Al to 2 Al and 2 Ni", "Al*": "Al to 2 Al and 2 Ni", "(Cp)*": "C to 1 Ni (×2); C to 1 Al; C to 1 Al and 1 Ni (×2)"}, "along_the_path": {"before": {"eV_against_the_top_on_the_structures_mesh": -1.54, "parting_Al1–C2_Å": 2.25, "bonded": "Al to 2 Al and 2 Ni"}, "top": {"eV_against_the_top_on_the_structures_mesh": 0.0, "parting_Al1–C2_Å": 3.32, "bonded": "Al to 2 Al and 2 Ni; C to 1 Al; C to 1 Ni (×2)"}, "after": {"eV_against_the_top_on_the_structures_mesh": -0.35, "parting_Al1–C2_Å": 3.89, "bonded": "Al to 2 Al and 2 Ni; C to 1 Al; C to 1 Ni (×2); C to 1 Al and 1 Ni (×2)"}}, "at_the_top": {"bonds_to_the_slab_Å": {"Al1–Ni(s)": [2.35, 2.4], "Al1–Al(s)": [2.76, 2.9], "C4–Al(s)": [2.53], "C6–Ni(s)": [2.27], "C8–Ni(s)": [2.2]}, "own_bonds_Å": {"C2–C4": 1.41, "C4–C6": 1.43, "C6–C8": 1.47, "C2–C10": 1.41, "C8–C10": 1.43}, "bader_charge_e": 0.17, "bader_charges_e": {"Al1": 0.68, "C2": -0.06, "C4": -0.19, "C6": -0.22, "C8": -0.17, "C10": -0.07}, "work_function_eV": {"clean": 4.89, "with_it": 4.23}, "d_band_centre_of_the_bonded_atoms_when_clean_eV": -1.53, "largest_move_of_a_slab_atom_Å": 0.17, "wavenumbers_cm-1": "80i 65 102 114 145 146 164 209 241 555 566 648 731 766 769 806 827 854 953 992 1041 1052 1081 1217 1291 1321 1390 1404 2985 3003 3081 3122 3130", "structure_Å": "Al1 0.00 0.00 1.79; C2 -1.01 2.94 2.96; H3 -0.64 2.05 3.48; C4 -0.20 4.03 2.56; H5 0.86 4.16 2.76; C6 -1.06 5.03 1.99; H7 -0.84 6.11 2.04; C8 -2.42 4.49 2.01; H9 -3.28 5.15 2.20; C10 -2.34 3.19 2.60; H11 -3.20 2.55 2.81; Al(s) -1.82 1.30 -0.05; Al(s) 1.67 -1.13 -0.09; Ni(s) 0.76 1.24 -0.11; Ni(s) -0.92 -1.08 -0.09; Al(s) -0.01 3.57 0.08; Ni(s) -0.89 5.90 -0.10; Ni(s) -2.61 3.70 -0.04"}}, "notes": ["No barrier was sought between the gas and its adsorbed state."], "run_times": ["a search for a fragment's poses with the learned potential PET-MAD (75 atoms): 191 s on 16 vCPUs (AMD EPYC).", "a search for a step's saddles with the learned potential PET-MAD (75 atoms): 964 s on 16 vCPUs (AMD EPYC).", "rev-vdW-DF2 search for a saddle and its ends in our DFT code, with the learned potential PET-MAD choosing the steps, 2 runs (75 atoms): 527 to 583 s each on 16 vCPUs (AMD EPYC).", "rev-vdW-DF2 relaxation of a slab in our DFT code (64 atoms): 23 s on 16 vCPUs (AMD EPYC).", "rev-vdW-DF2 single point on a slab in our DFT code, with a search for lower electronic states, 3 runs (64 to 75 atoms): 11 to 192 s each on 16 vCPUs (AMD EPYC).", "r²SCAN+rVV10 single point on a slab in our DFT code, with a search for lower electronic states, 2 runs (64 to 75 atoms): 71 to 77 s each on 16 vCPUs (AMD EPYC).", "optB88-vdW single point on a slab in our DFT code, with a search for lower electronic states, 2 runs (64 to 75 atoms): 18 to 24 s each on 16 vCPUs (AMD EPYC).", "RPBE single point on a slab in our DFT code, with a search for lower electronic states, 2 runs (64 to 75 atoms): 17 to 23 s each on 16 vCPUs (AMD EPYC).", "searches for saddles and their ends with a learned potential, and not DFT (75 atoms): 23 s on one shared H100.", "rev-vdW-DF2 force constants of an adsorbate by finite differences in our DFT code, 2 runs (75 atoms): 280 to 300 s each on 16 vCPUs (AMD EPYC)."]}